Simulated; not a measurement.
{"formula": "Y2AuGe", "space_group": "Amm2", "property": "relaxed structure and formation energy", "method": {"name": "r²SCAN", "program": "our DFT code", "known_error": "On alloys and other crystals with few anions or none in our tests, it missed measured formation enthalpies by 0.05 eV per atom and volumes by 1.5% on average. Its competing phases and elements may have used one too. Put on one zero, their energies agreed within 0.13 meV per atom in nine of ten, but about one magnetic run in fifty ended in another state."}, "notes": ["A learned potential took the relaxation's first steps, and DFT finished it. No distortion of lower symmetry was looked for, except any that an order of spins or orbitals brings, so the crystal may be unstable against one.", "The values with spin–orbit coupling rest on a further run, with no atom moved. All the others leave it out. In our tests on six compounds, our DFT code and VASP differed by 0.01 eV per atom on average in the coupling's effect on the formation energy.", "The hull is built from a list of measured and predicted phases of these elements, in the same method. Most of those were relaxed by a learned potential and then loosely by DFT, which in a few left the potential's cell as it was.", "In our tests the cohesive energies of 22 transition metals missed by 0.4 eV per atom on average, and a compound carries its elements' errors in proportion.", "The states at the Fermi level are averaged over about 0.1 eV.", "A label such as Y1 counts that element's sites, in the structure's order.", "The formation energy is relative to hcp Y (ferromagnetic in r²SCAN, unlike the real metal; the moments lower that metal by about 40 meV per Y atom), fcc Au and diamond Ge."], "structure": {"cell": {"a": 4.272, "b": 4.09, "c": 10.872}, "sites": [["Y", "2a", 0, 0, 0], ["Y", "2b", 0.5, 0, 0.2758], ["Au", "2a", 0, 0, 0.7233], ["Ge", "2b", 0.5, 0, 0.5541]], "relaxed_in": "r²SCAN", "before_relaxation": {"source": "a calculated one from the Open Quantum Materials Database", "space_group": "Amm2", "cell": {"a": 4.261, "b": 4.087, "c": 10.958}, "sites": [["Y", "2a", 0, 0, 0], ["Y", "2b", 0.5, 0, 0.2787], ["Au", "2a", 0, 0, 0.7241], ["Ge", "2b", 0.5, 0, 0.5533]]}}, "values": {"formation_energy_eV_per_atom": -0.991, "energy_above_hull_meV_per_atom": 0, "cohesive_energy_eV_per_atom": 4.88, "band_gap_eV": 0.0, "states_at_fermi_level_per_eV_per_atom": 0.31, "unenhanced_sommerfeld_coefficient_mJ_per_K2_per_mol_of_atoms": 0.72, "density_g_per_cm3": 7.82, "volume_Å3_per_atom": 23.75, "magnetic_order": "none", "formation_energy_with_spin_orbit_eV_per_atom": -1.01, "band_gap_with_spin_orbit_eV": 0.0, "states_at_fermi_level_with_spin_orbit_per_eV_per_atom": 0.31, "dimensions_of_bonding": 3, "is_polar": true, "nearest_neighbours_Å": {"Au–Ge": 2.82, "Y–Au": 3.01}, "neighbours": {"Y1": "3 Au (1 at 3.01 and 2 at 3.17 Å), 4 Ge at 3.02 Å and 2 Y at 3.68 Å", "Y2": "4 Au at 3.01 Å, 3 Ge (1 at 3.03 and 2 at 3.16 Å) and 2 Y at 3.68 Å", "Au": "2 Ge at 2.82 Å and 7 Y (5 at 3.01 and 2 at 3.17 Å)", "Ge": "2 Au at 2.82 Å and 7 Y (4 at 3.02, 1 at 3.03 and 2 at 3.16 Å)"}, "lowest_mixture_of_other_formulas": [{"formula": "Y4Ge3", "space_group": "I-43d", "share_of_atoms": 0.583, "formation_energy_eV_per_atom": -1.013, "structure_is_by_analogy": true}, {"formula": "Y7Au10", "space_group": "Cmce", "share_of_atoms": 0.354, "formation_energy_eV_per_atom": -0.939, "structure_is_by_analogy": true}, {"formula": "YAu2", "space_group": "I4/mmm", "share_of_atoms": 0.062, "formation_energy_eV_per_atom": -0.919, "structure_is_from": "the Materials Project"}], "energy_above_that_mixture_meV_per_atom": -10}, "notes_on_the_results": {"notes": ["Learned potentials relaxed some other structures of this formula and put them higher, and DFT didn't calculate them. The nearest is in space group Fm-3m, and is estimated to lie about 150 meV per atom higher.", "The relaxed crystal is itself among the listed phases, one from OQMD.", "No lower state came from starting with parallel spins."]}, "run_times": {"relaxation_and_ground_state": ["The learned potential PET-MAD, first guess at the structure, which DFT may not use (4 atoms): 8 s on 4 vCPUs (AMD EPYC).", "Our DFT code, r²SCAN single point, 4 runs (4 atoms): from 7 s (320 k-points, light settings) to 22 s (320 k-points, spin-polarised, light settings) on 4 vCPUs, summing to 60 s.", "Our DFT code, r²SCAN relaxation (4 atoms, 420 k-points, 5 steps): 18 s on 4 vCPUs (Intel Xeon).", "Our DFT code, r²SCAN relaxation (4 atoms, 2,160 k-points, 5 steps): 24 s on 16 vCPUs (AMD EPYC).", "Our DFT code, r²SCAN single point with band energies (4 atoms, 480 k-points, bands at 358 k-points): 31 s on 4 vCPUs (Intel Xeon).", "Our DFT code, r²SCAN single point with density of states (4 atoms, 1,890 k-points): 14 s on 16 vCPUs (AMD EPYC).", "Our DFT code, r²SCAN+SOC single point with density of states (4 atoms, 1,890 k-points): 40 s on 16 vCPUs (AMD EPYC).", "Together these used 29 vCPU-minutes."]}}